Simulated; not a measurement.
{"formula": "Sc2S3", "space_group": "P-1", "property": "elastic stiffness", "method": {"name": "r²SCAN, from the stresses under strains of about 1% with the atoms relaxed, at 0 K", "program": "dft", "known_error": "In our tests of r²SCAN on semiconductors and insulators without moments, the bulk modulus was typically 6% from the measured one (167 crystals), and the shear modulus 4%, mostly too high (57)."}, "notes": ["The constants are the independent ones, in Voigt's notation, with x along a and y in the plane of a and b.", "The first three moduli are a polycrystal's, as Hill's means of Reuss's and Voigt's bounds, and they give the sound speeds and the Debye temperature. The hydrostatic bulk modulus is a single crystal's, in the limit of zero pressure. The minimum conductivity is Cahill's estimate of what vibrations alone would carry in the same solid fully disordered, at high temperature, and isn't the crystal's.", "An elastically stable crystal can still have unstable vibrations.", "The remaining notes are on the crystal's structure and ground state.", "The gap in r²SCAN is typically 20 to 30% too narrow, by our tests."], "caution": "The crystal's structure or ground state is in some doubt; see the notes after the results.", "values": {"bulk_modulus_GPa": 63.8, "shear_modulus_GPa": 41.5, "young_modulus_GPa": 102, "poisson_ratio": 0.23, "elastically_stable": true, "elastic_constants_GPa": {"C11": 127, "C12": 36.3, "C13": 36.0, "C22": 125, "C23": 35.7, "C33": 108, "C44": 39.2, "C55": 39.2, "C66": 46.0, "C14": 0.9, "C15": -3.1, "C16": 1.6, "C24": 0.2, "C25": 2.7, "C26": -0.5, "C34": 0.2, "C35": -0.1, "C36": 0.2, "C45": 0.0, "C46": 2.7, "C56": 0.5}, "density_g_per_cm3": 2.88, "hydrostatic_bulk_modulus_GPa": 63.7, "bulk_modulus_bounds_GPa": [63.7, 64.0], "shear_modulus_bounds_GPa": [41.3, 41.7], "universal_anisotropy_index": 0.05, "bulk_over_shear_modulus": 1.54, "young_moduli_along_x_y_z_GPa": [109, 108, 92.4], "linear_compressibilities_along_x_y_z_per_TPa": [4.79, 4.87, 6.04], "longitudinal_sound_speed_km_per_s": 6.44, "transverse_sound_speed_km_per_s": 3.8, "mean_sound_speed_km_per_s": 4.21, "debye_temperature_K": 451, "minimum_lattice_thermal_conductivity_W_per_m_K": 1.0}, "measured": ["Measured on Sc2S3 (orthorhombic, Fddd): density 2.91 g/cm³ (298 K).", "Measured on Sc2S3 (Fddd): density 2.91 g/cm³."], "structure": {"cell": {"a": 6.41, "b": 6.409, "c": 12.266, "alpha": 79.98, "beta": 85.02, "gamma": 60.04}, "sites": [["Sc", "1a", 0, 0, 0], ["Sc", "1g", 0, 0.5, 0.5], ["Sc", "2i", 0.3324, 0.3327, 0], ["Sc", "2i", 0.3329, 0.8409, 0.4778], ["Sc", "2i", 0.3349, 0.7474, 0.7531], ["S", "2i", 0.0086, 0.7069, 0.8806], ["S", "2i", 0.0258, 0.1134, 0.6186], ["S", "2i", 0.3214, 0.4858, 0.6185], ["S", "2i", 0.3335, 0.0309, 0.8806], ["S", "2i", 0.343, 0.6171, 0.1213], ["S", "2i", 0.3467, 0.218, 0.3815]], "relaxed_in": "r²SCAN", "starting_structure": "a guess, made by putting other elements into another crystal's structure, and relaxing or resizing it with learned potentials"}, "ground_state": {"method": "r²SCAN", "program": "dft", "energy_above_hull_meV_per_atom": 12, "magnetic_order": "none"}, "notes_on_the_results": {"notes": ["The remaining notes are on the crystal's structure and ground state.", "The crystal lies 12 meV per atom above another structure of this formula, one from the Materials Project in space group Fddd."]}, "run_times": {"this_property": ["r²SCAN relaxation in a fixed cell for the elastic constants, 13 runs (20 atoms, 60 k-points): from 11 s (1 step) to 27 s (4 steps) on 16 vCPUs (AMD EPYC), summing to 4.8 min."]}}